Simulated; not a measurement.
{"formula": "Ca11Re4O24", "space_group": "I4_1", "property": "magnetic ground state among collinear orders", "method": {"name": "r²SCAN", "program": "dft", "known_error": "On oxides and halides that come out as metals without a U in our tests, it told rightly whether a magnet has a net moment or is an antiferromagnet in 25 of 44, and gave moments to 32 of 38 that have no magnetic order. Its competing phases and elements may have used any of our builds. Put on one zero, their energies agreed within 0.13 meV per atom in nine of ten, but about one magnetic run in fifty ended in another state."}, "notes": ["The moments are spins alone, and a site's is that within a sphere whose radius is about 0.4 of its atom's shortest bond. That holds only a third to three quarters of a 4d or 5d ion's spin.", "A label such as Re1 counts that element's sites, in the structure's order.", "The values with spin–orbit coupling rest on a further run, with no atom moved and the spins started along c. All the others leave it out.", "The polarisation is averaged over about 0.1 eV.", "Without a U, r²SCAN can turn an insulating oxide or halide with moments into a metal.", "The magnetic orders were compared without spin–orbit coupling, which is strong on Re, and can change which is lowest.", "r²SCAN can give a metal moments that are too large, or that the real one lacks, and can choose the wrong order."], "caution": "Some of these results are doubtful; see the notes after them.", "structure": {"cell": {"a": 11.023, "c": 16.282}, "sites": [["Ca", "4a", 0, 0, 0], ["Ca", "4a", 0, 0, 0.2098], ["Ca", "4a", 0, 0, 0.5107], ["Ca", "8b", 0.0182, 0.2787, 0.0849], ["Ca", "8b", 0.0186, 0.7816, 0.6743], ["Ca", "8b", 0.1986, 0.2689, 0.5161], ["Ca", "8b", 0.201, 0.7681, 0.2469], ["Re", "8b", 0.0009, 0.2486, 0.8796], ["Re", "8b", 0.0001, 0.2412, 0.3805], ["O", "8b", 0.0122, 0.1945, 0.2665], ["O", "8b", 0.0131, 0.708, 0.4949], ["O", "8b", 0.0841, 0.6707, 0.9636], ["O", "8b", 0.0869, 0.1694, 0.7955], ["O", "8b", 0.1045, 0.3824, 0.8602], ["O", "8b", 0.1042, 0.883, 0.8993], ["O", "8b", 0.1023, 0.6844, 0.8007], ["O", "8b", 0.107, 0.1821, 0.9569], ["O", "8b", 0.1047, 0.6134, 0.347], ["O", "8b", 0.1103, 0.1165, 0.4157], ["O", "8b", 0.133, 0.3444, 0.3706], ["O", "8b", 0.1459, 0.835, 0.3892]], "relaxed_in": "r²SCAN", "starting_structure": "a measured one from the Crystallography Open Database"}, "values": {"magnetic_order": "ferromagnetic", "kind_of_order_is_decided_in_this_method": false, "net_moment_μB_per_formula_unit": 2.0, "magnetisation_T": 0.047, "site_moments_μB": {"Re1": 0.05, "Re2": 0.35, "O1": 0.06, "O2": 0.06, "O10": 0.05}, "spin_polarisation_at_fermi_level_percent": 87, "with_spin_orbit": {"sizes_of_spin_moments_μB": {"Re": {"from": 0.04, "to": 0.33}}, "net_spin_moment_μB_per_formula_unit": 1.86}, "without_it_on_the_same_k_points": {"sizes_of_spin_moments_μB": {"Re": {"from": 0.05, "to": 0.35}}, "net_spin_moment_μB_per_formula_unit": 1.99}, "list_of_orders": [{"order": "parallel spins", "energy_meV_per_magnetic_atom": 0}, {"order": "spins opposed in all of the Re2–Re2 pairs at 5.32 Å and half at 5.64 Å", "energy_meV_per_magnetic_atom": 1.6}, {"order": "spins opposed in half of the Re2–Re2 pairs at 5.32 Å and half at 5.64 Å", "energy_meV_per_magnetic_atom": 1.9}, {"order": "spins opposed in none of the Re2–Re2 pairs at 5.32 Å and half at 5.64 Å", "energy_meV_per_magnetic_atom": 2.1}]}, "ground_state": {"method": "r²SCAN", "program": "dft", "energy_above_hull_meV_per_atom": 1}, "notes_on_the_results": {"notes": ["By their coarse meshes of k-points, the list's energies can be several meV off.", "The magnetic order is undecided, since the lowest states are too close to rank with confidence. One of them has opposed spins and no net moment, and the values are for another.", "This is the lowest state found from eight collinear starts. The list's distances and energies, per magnetic atom, are from rougher runs with fewer k-points, on the structure relaxed from parallel spins. With the two compared states relaxed and with the full k-points, the best other state lies 1.5 meV per magnetic atom higher. The list leaves out further states, from +3.0 up. The atoms that count as magnetic here are half of the Re.", "The ground state's Fermi level lies about 0.3 eV above a gap of about 2.1 eV, with 4 electrons between them for every 78 atoms. The minority spin has a gap of 2.45 eV, with the Fermi level within 0.05 eV of its upper edge."]}}